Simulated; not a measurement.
{"formula": "TcO3F", "space_group": "P2_1/c", "property": "one free layer's structure and bands, and the energy to peel it off the crystal", "method": {"name": "r²SCAN+rVV10, with HSE06 for the gap that is marked so", "program": "dft", "known_error": "In our tests its exfoliation energies lay within the wide scatter of measurements for three crystals and 35% under the one measurement for a fourth, the gaps of 11 monolayers were on average a fifth narrower than tunnelling spectra give on a substrate (which itself narrows them), and the ionisation energies of three dichalcogenides were within 0.15 eV of the usual values on a substrate, so that with the narrow gaps their affinities came out 0.4 to 0.6 eV too large, while wide-gap BN's ionisation energy was 1.5 eV too small. Those tests were all without HSE06."}, "notes": ["X lies along the layer's a, and Y along its b.", "Here k is in the reciprocal vectors of the layer's cell.", "The layer's values leave out spin–orbit coupling.", "The shortest contact between the crystal's layers is O–O.", "The layer was relaxed with about 14 Å of vacuum between its images, keeping its symmetry, and wasn't tested for distortions or unstable vibrations. Its cell is converged to about 0.3% by its stress, with any steps made between relaxations in fixed cells.", "The space group and the ground state are the bulk crystal's, as are the sizes of the errors in the later notes, though their warnings about the method hold for the layer too.", "The remaining notes are on the crystal's structure and ground state.", "The gap in r²SCAN+rVV10 is typically 20 to 30% too narrow, by our tests."], "caution": "Some of these results are doubtful; see the notes after them.", "structure": {"free_layer": {"layer_group_in_its_standard_setting": "p2_1/b11", "cell": {"a": 4.913, "b": 9.114, "gamma": 90.0}, "columns": ["element", "x", "y", "height_Å"], "atoms": [["Tc", 0.0626, 0.352, -1.053], ["Tc", 0.4374, 0.852, -1.053], ["Tc", 0.5626, 0.148, 1.053], ["Tc", 0.9375, 0.648, 1.053], ["O", 0.6165, 0.7849, -2.325], ["O", 0.8835, 0.2849, -2.325], ["O", 0.1729, 0.9369, -1.751], ["O", 0.3271, 0.4369, -1.751], ["O", 0.2068, 0.2018, -0.276], ["O", 0.2932, 0.7018, -0.276], ["O", 0.7068, 0.2982, 0.276], ["O", 0.7932, 0.7982, 0.276], ["O", 0.6729, 0.5631, 1.751], ["O", 0.8271, 0.0631, 1.751], ["O", 0.1165, 0.7151, 2.325], ["O", 0.3835, 0.2151, 2.325], ["F", 0.6481, 0.039, -0.866], ["F", 0.8519, 0.539, -0.866], ["F", 0.1481, 0.461, 0.866], ["F", 0.3519, 0.961, 0.866]], "relaxed_in": "r²SCAN+rVV10"}, "bulk_crystal": {"cell": {"a": 5.683, "b": 4.994, "c": 9.182, "beta": 93.9}, "sites": [["Tc", "4e", 0.1785, 0.0761, 0.3603], ["O", "4e", 0.0408, 0.215, 0.2049], ["O", "4e", 0.2923, 0.1607, 0.9512], ["O", "4e", 0.4092, 0.5928, 0.8053], ["F", "4e", 0.1579, 0.6388, 0.0455]], "relaxed_in": "r²SCAN+rVV10", "starting_structure": "a measured one from the Crystallography Open Database"}}, "values": {"exfoliation_energy_meV_per_Å2": 17.9, "exfoliation_energy_meV_per_atom": 41, "layer_band_gap_eV": 3.05, "layer_gap_is_direct": null, "layer_least_direct_gap_eV": 3.08, "layer_least_direct_gap_at": "a point near k = (0.17, 0.13)", "layer_band_gap_hse06_eV": 4.05, "layer_ionisation_energy_eV": 9.07, "layer_electron_affinity_eV": 6.02, "layer_magnetic_order": "none", "layer_thickness_between_outermost_nuclei_Å": 4.65, "layer_strain_when_freed_percent": {"least": -1.6, "greatest": -0.7}, "layer_spacing_in_the_crystal_Å": 5.67, "shortest_contact_between_layers_Å": 2.91}, "ground_state": {"method": "r²SCAN+rVV10", "program": "dft", "energy_above_hull_meV_per_atom": 0, "magnetic_order": "none"}, "notes_on_the_results": {"notes": ["The layer's gap comes out indirect, with its valence top at a point 0.5 of the way from Γ to X and its conduction bottom at a point 0.6 of the way from Γ to Y, but by under 0.1 eV, too little for the method to settle.", "In HSE06, by the DFT code, at the same positions and without spin–orbit coupling, the layer's gap is 4.05 eV, direct or nearly so. The crystal's gap in HSE06 is 3.88 eV."]}, "run_times": {"this_property": ["r²SCAN+rVV10 single point, 8 runs (20 atoms, 75 k-points): 7 to 17 s each on 16 vCPUs (AMD EPYC), summing to 75 s.", "r²SCAN+rVV10 single point, 2 runs (20 atoms, 15 k-points, cell with vacuum): 20 s each on 4 vCPUs (AMD EPYC).", "r²SCAN+rVV10 relaxation in a fixed cell, 5 runs (20 atoms, 15 k-points, cell with vacuum): from 11 s to 16 s (both of those: 7 steps) on 16 vCPUs (AMD EPYC), summing to 68 s.", "r²SCAN+rVV10 single point with band energies, 2 runs (20 atoms, 15 k-points, cell with vacuum): 17 s (bands at 37 k-points) and 1.9 min (bands at 62 k-points) on 16 vCPUs (AMD EPYC).", "HSE06 single point with band energies (20 atoms, 8 k-points, bands at 3 k-points, cell with vacuum): 29 s on 32 vCPUs (AMD EPYC).", "HSE06 single point with band energies (20 atoms, 36 k-points, bands at 4 k-points): 39 s on 16 vCPUs (AMD EPYC).", "Together these used 1.7 vCPU-hours."]}}